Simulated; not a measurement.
{"material": "amorphous Tm₂O₃ on Si", "family": "amorphous insulators on silicon, germanium and other cubic channels", "design": {"channel": "Si", "host": "Tm", "guest": null, "share": 0.1, "nitrogen": 0}, "what": "one periodic stack of amorphous Tm₂O₃ and Si(001), with two interfaces", "formula": "Tm44O82Si88", "method": "A stack is periodic, with two abrupt interfaces on Si(001), and has no native oxide, interlayer, hydrogen or fixed charge. The insulator has just enough extra anions to take the electrons of the faces' cut bonds. The insulator was melted and quenched between the faces by the learned potential PET-MAD, with every mass set to 25 u, under restraints that keep the channel whole, its back bonds free of anions, the anions apart and the film unpolarised. Then r²SCAN relaxed it for up to about eight steps at one k-point, with the channel's inner planes held, and lined up the two sides by the potentials at their atoms. The insulator's edges are medians over 6 cells of the glass alone, which PET-MAD quenched and r²SCAN relaxed. They are from PBE0 with 1/ε∞ of exact exchange, in one snapshot of PET-MAD's zero-point and 300 K vibrations. The channel's edges are HSE06's at r²SCAN's lattice, with the valence edge raised as spin–orbit coupling raises r²SCAN's. The code is our DFT code, but for the channel's lattice and spin–orbit shift and the glass's ε∞, which are VASP's.", "check_against_measurements": {"summary": "This method failed its check, against internal photoemission from one group on 12 channels and photoemission from seven groups on silicon. Between channels, a change in the insulator's conduction edge over the channel's valence edge was 0.68 eV off (root mean square), where 0.5 was allowed and predicting no change gives 0.70. A change of insulator was 0.69 eV off for electrons, against 0.64, and 0.87 for holes, against 0.92. Without silica, both were about twice as far off as predicting no change. Against internal photoemission, the conduction edges of insulators other than silica lay 0.5 eV too low on silicon, on average, and 0.5 eV too high on germanium. Barriers for holes were 0.7 eV too high on average, and Al₂O₃'s and HfO₂'s on silicon 0.9 to 2.3 eV too high. Nine of the alloy channels weren't compared, SiGe among them. The channel's gap, which the barrier for electrons subtracts, is unchecked, as are the density, the permittivity and the bonds.", "properties": {}}, "known_limit": "Where our DFT code holds a lanthanide's 4f shell in the core, it uses pslibrary's PAW files with an added f projector. That projector was set by agreement with VASP, so a repeat in VASP isn't wholly independent.", "caveats": ["The potential feels no long-range field, and it sets where the ions near the interface end up, and so the interface's dipole. Melting eight pairs again in r²SCAN moved their mean barriers by up to 0.7 eV, and the standard errors leave that out.", "A stack has a gap if r²SCAN gives it over 0.3 eV at its one k-point. The others are averaged in, and the mean is unsound if they are the majority.", "The learned potential treated Tm as Lu. DFT has Tm with its 4f shell in the core, so the edges leave out any 4f levels.", "By our own rule, a cell is partly crystallised if its cations' strongest Bragg peak is over half a perfect crystal's. Glassy ones have 0.15 to 0.4 of it, and some lie between.", "The hybrid's gaps of these glasses can miss those of real films by about 2 eV either way. Silica's is 9.9 eV against a measured 8.9 (Afanas'ev and Stesmans, 2000)."], "this_stack": {"electron_barrier_ev": 2.475, "hole_barrier_ev": 2.065, "r2scan_gap_at_one_k_point_ev": 0.038}, "mean_of_all_stacks": {"electron_barrier_ev": 1.926, "hole_barrier_ev": 2.613, "percent_with_a_gap": 90.0}, "partly_crystallised": false, "strongest_bragg_peak_of_the_cations": 0.244, "mean_atom_of_the_channel_faces": {"bonds_to_insulator_anions": 1.875, "bonds_to_insulator_cations": 0.0, "bonds_along_the_face": 0.125, "share_with_under_four_bonds": 0.0}, "largest_force_left_ev_angstrom": 0.071, "quench_ps": 13.8, "structure_from_learned_potential": {"lattice_angstrom": [[10.88, 0.0, 0.0], [0.0, 10.88, 0.0], [0.0, 0.0, 30.22]], "sites_fractional": [["Si", 0.9588, 0.9753, 0.4526], ["Si", 0.2631, 0.2576, 0.4521], ["Si", 0.0274, 0.5078, 0.4485], ["Si", 0.2201, 0.7284, 0.4478], ["Si", 0.5262, 0.0189, 0.4498], ["Si", 0.7164, 0.2438, 0.4575], ["Si", 0.4618, 0.4739, 0.4469], ["Si", 0.7531, 0.7661, 0.4476], ["Si", 0.1309, 0.3687, 0.4037], ["Si", 0.3739, 0.1199, 0.4072], ["Si", 0.1106, 0.8752, 0.4068], ["Si", 0.3655, 0.6245, 0.403], ["Si", 0.6167, 0.3738, 0.4061], ["Si", 0.8651, 0.1332, 0.4106], ["Si", 0.6263, 0.8803, 0.4014], ["Si", 0.8743, 0.6208, 0.4081], ["Si", 0.9964, 0.2467, 0.362], ["Si", 0.2462, 0.9967, 0.3621], ["Si", 0.9953, 0.7457, 0.3604], ["Si", 0.2472, 0.4975, 0.358], ["Si", 0.4962, 0.2464, 0.3604], ["Si", 0.7534, 0.0065, 0.3597], ["Si", 0.4982, 0.7499, 0.36], ["Si", 0.7478, 0.498, 0.362], ["Si", 0.125, 0.125, 0.315], ["Si", 0.375, 0.375, 0.315], ["Si", 0.125, 0.625, 0.315], ["Si", 0.375, 0.875, 0.315], ["Si", 0.625, 0.125, 0.315], ["Si", 0.875, 0.375, 0.315], ["Si", 0.625, 0.625, 0.315], ["Si", 0.875, 0.875, 0.315], ["Si", 0.0, 0.0, 0.27], ["Si", 0.25, 0.25, 0.27], ["Si", 0.0, 0.5, 0.27], ["Si", 0.25, 0.75, 0.27], ["Si", 0.5, 0.0, 0.27], ["Si", 0.75, 0.25, 0.27], ["Si", 0.5, 0.5, 0.27], ["Si", 0.75, 0.75, 0.27], ["Si", 0.125, 0.375, 0.225], ["Si", 0.375, 0.125, 0.225], ["Si", 0.125, 0.875, 0.225], ["Si", 0.375, 0.625, 0.225], ["Si", 0.625, 0.375, 0.225], ["Si", 0.875, 0.125, 0.225], ["Si", 0.625, 0.875, 0.225], ["Si", 0.875, 0.625, 0.225], ["Si", 0.0, 0.25, 0.18], ["Si", 0.25, 0.0, 0.18], ["Si", 0.0, 0.75, 0.18], ["Si", 0.25, 0.5, 0.18], ["Si", 0.5, 0.25, 0.18], ["Si", 0.75, 0.0, 0.18], ["Si", 0.5, 0.75, 0.18], ["Si", 0.75, 0.5, 0.18], ["Si", 0.125, 0.125, 0.135], ["Si", 0.375, 0.375, 0.135], ["Si", 0.125, 0.625, 0.135], ["Si", 0.375, 0.875, 0.135], ["Si", 0.625, 0.125, 0.135], ["Si", 0.875, 0.375, 0.135], ["Si", 0.625, 0.625, 0.135], ["Si", 0.875, 0.875, 0.135], ["Si", 0.9992, 0.0041, 0.0892], ["Si", 0.2525, 0.2446, 0.0898], ["Si", 0.0005, 0.5037, 0.089], ["Si", 0.2463, 0.7514, 0.0885], ["Si", 0.5015, 0.0015, 0.0884], ["Si", 0.747, 0.2506, 0.0875], ["Si", 0.508, 0.4986, 0.0887], ["Si", 0.7525, 0.7432, 0.0891], ["Si", 0.1252, 0.3706, 0.0477], ["Si", 0.3777, 0.1272, 0.0409], ["Si", 0.1203, 0.8814, 0.0421], ["Si", 0.3792, 0.6239, 0.0464], ["Si", 0.6333, 0.3811, 0.0383], ["Si", 0.8711, 0.1226, 0.0426], ["Si", 0.6304, 0.8715, 0.0455], ["Si", 0.8813, 0.6292, 0.0398], ["Si", 0.9895, 0.2628, 0.9999], ["Si", 0.2675, 0.9826, 0.9954], ["Si", 0.9598, 0.8005, 0.9966], ["Si", 0.2699, 0.4773, 0.0048], ["Si", 0.4812, 0.2757, 0.9951], ["Si", 0.7831, 0.9573, 0.999], ["Si", 0.4823, 0.7701, 0.001], ["Si", 0.7924, 0.481, 0.9894], ["Tm", 0.9573, 0.9665, 0.7499], ["Tm", 0.4669, 0.8451, 0.8039], ["O", 0.9026, 0.3327, 0.5764], ["O", 0.2523, 0.4354, 0.5556], ["O", 0.3723, 0.8712, 0.9889], ["O", 0.1499, 0.1484, 0.5823], ["O", 0.8116, 0.5781, 0.7482], ["O", 0.4235, 0.0207, 0.7659], ["O", 0.4534, 0.4431, 0.7969], ["O", 0.9913, 0.4359, 0.4938], ["Tm", 0.9906, 0.4953, 0.7467], ["Tm", 0.1105, 0.1195, 0.9002], ["O", 0.3452, 0.7033, 0.7788], ["Tm", 0.5596, 0.3073, 0.8863], ["O", 0.3622, 0.8308, 0.6873], ["O", 0.2048, 0.7009, 0.6105], ["Tm", 0.1147, 0.7615, 0.8169], ["O", 0.5253, 0.9749, 0.6361], ["O", 0.6224, 0.1265, 0.4674], ["O", 0.6457, 0.9226, 0.8117], ["O", 0.8556, 0.6961, 0.5518], ["Tm", 0.8706, 0.4848, 0.8661], ["O", 0.7963, 0.8696, 0.7154], ["O", 0.7644, 0.5392, 0.9412], ["O", 0.0513, 0.8431, 0.6749], ["O", 0.5515, 0.49, 0.7146], ["O", 0.6076, 0.7179, 0.7576], ["Tm", 0.7426, 0.6936, 0.7003], ["O", 0.18, 0.3764, 0.7538], ["O", 0.3653, 0.2423, 0.6954], ["O", 0.2738, 0.7734, 0.4958], ["Tm", 0.9357, 0.4205, 0.6416], ["O", 0.0629, 0.1886, 0.9637], ["O", 0.2258, 0.0804, 0.6676], ["O", 0.9542, 0.3328, 0.7045], ["O", 0.4952, 0.4901, 0.8887], ["O", 0.1093, 0.9501, 0.8588], ["Tm", 0.7893, 0.2241, 0.7143], ["O", 0.9989, 0.2651, 0.8716], ["O", 0.2409, 0.7235, 0.8772], ["Tm", 0.7173, 0.2512, 0.5764], ["Tm", 0.731, 0.9815, 0.6599], ["O", 0.7335, 0.311, 0.6472], ["O", 0.2348, 0.1892, 0.8515], ["O", 0.7453, 0.3102, 0.5044], ["O", 0.3998, 0.6409, 0.5637], ["Tm", 0.8636, 0.9018, 0.5502], ["O", 0.3689, 0.3625, 0.4654], ["O", 0.0016, 0.0118, 0.502], ["Tm", 0.6152, 0.097, 0.7796], ["O", 0.896, 0.3721, 0.9808], ["O", 0.981, 0.6599, 0.864], ["O", 0.6705, 0.7135, 0.4868], ["Tm", 0.6009, 0.4585, 0.6486], ["O", 0.9299, 0.8448, 0.8063], ["O", 0.8566, 0.0413, 0.8747], ["Tm", 0.3699, 0.5711, 0.8425], ["O", 0.3027, 0.5658, 0.6987], ["Tm", 0.1822, 0.7475, 0.715], ["Tm", 0.0649, 0.0093, 0.6389], ["Tm", 0.5263, 0.0211, 0.5661], ["O", 0.9376, 0.403, 0.8063], ["O", 0.7205, 0.9831, 0.9521], ["Tm", 0.8362, 0.2086, 0.8359], ["O", 0.4957, 0.5398, 0.4929], ["O", 0.4137, 0.4193, 0.6258], ["O", 0.8265, 0.103, 0.7719], ["Tm", 0.8528, 0.4987, 0.5392], ["O", 0.199, 0.202, 0.4963], ["O", 0.4865, 0.7328, 0.8611], ["Tm", 0.419, 0.035, 0.6959], ["Tm", 0.1287, 0.333, 0.8246], ["O", 0.9108, 0.081, 0.6756], ["O", 0.5176, 0.7378, 0.9504], ["O", 0.24, 0.0018, 0.9432], ["O", 0.1562, 0.8893, 0.7642], ["O", 0.09, 0.6467, 0.7638], ["Tm", 0.2381, 0.0363, 0.808], ["Tm", 0.7567, 0.7585, 0.8067], ["O", 0.6847, 0.2951, 0.7685], ["Tm", 0.4561, 0.6756, 0.7175], ["Tm", 0.4839, 0.7444, 0.5092], ["Tm", 0.691, 0.6891, 0.5939], ["O", 0.6541, 0.484, 0.5745], ["O", 0.1261, 0.6167, 0.4672], ["Tm", 0.4017, 0.8016, 0.616], ["O", 0.504, 0.2271, 0.5729], ["O", 0.6268, 0.0944, 0.7065], ["Tm", 0.2254, 0.5154, 0.6383], ["O", 0.7481, 0.7982, 0.8793], ["O", 0.0415, 0.8996, 0.579], ["Tm", 0.2043, 0.6252, 0.5454], ["O", 0.032, 0.536, 0.5792], ["O", 0.4824, 0.9503, 0.4945], ["O", 0.5346, 0.2292, 0.9489], ["O", 0.8098, 0.8323, 0.6203], ["Tm", 0.6476, 0.4798, 0.7793], ["O", 0.1933, 0.4876, 0.8591], ["O", 0.3373, 0.9521, 0.5739], ["O", 0.0489, 0.5707, 0.6718], ["Tm", 0.4546, 0.4367, 0.5544], ["Tm", 0.6228, 0.6382, 0.9006], ["Tm", 0.3126, 0.2297, 0.6251], ["Tm", 0.9927, 0.7132, 0.6223], ["Tm", 0.6751, 0.9851, 0.8835], ["O", 0.2003, 0.5482, 0.9667], ["Tm", 0.9353, 0.861, 0.8833], ["O", 0.5672, 0.8196, 0.5666], ["O", 0.6211, 0.1498, 0.8483], ["O", 0.7407, 0.3469, 0.8733], ["Tm", 0.1821, 0.0111, 0.5368], ["Tm", 0.1219, 0.6093, 0.9094], ["O", 0.7203, 0.5796, 0.837], ["Tm", 0.3595, 0.8464, 0.9072], ["O", 0.7371, 0.0547, 0.5749], ["O", 0.3706, 0.3769, 0.9864], ["O", 0.8518, 0.8708, 0.4689], ["O", 0.145, 0.3351, 0.6384], ["Tm", 0.1307, 0.2312, 0.7105], ["O", 0.3818, 0.9553, 0.8527], ["O", 0.0054, 0.7724, 0.9459], ["O", 0.0937, 0.1286, 0.7667], ["Tm", 0.37, 0.4044, 0.7352], ["O", 0.5704, 0.6788, 0.6533], ["O", 0.8044, 0.5765, 0.6429], ["Tm", 0.0943, 0.3199, 0.5514]]}, "structure_after_r2scan": {"lattice_angstrom": [[10.88, 0.0, 0.0], [0.0, 10.88, 0.0], [0.0, 0.0, 30.22]], "sites_fractional": [["Si", 0.9619, 0.9757, 0.4531], ["Si", 0.267, 0.258, 0.4524], ["Si", 0.0328, 0.5069, 0.4493], ["Si", 0.2223, 0.7292, 0.449], ["Si", 0.5293, 0.0193, 0.4501], ["Si", 0.7193, 0.2438, 0.4578], ["Si", 0.4646, 0.4754, 0.4476], ["Si", 0.7565, 0.7665, 0.448], ["Si", 0.1332, 0.3684, 0.4038], ["Si", 0.3765, 0.1198, 0.407], ["Si", 0.1128, 0.8754, 0.4073], ["Si", 0.3676, 0.6258, 0.4036], ["Si", 0.6189, 0.3748, 0.4065], ["Si", 0.8677, 0.1332, 0.411], ["Si", 0.6288, 0.8802, 0.4015], ["Si", 0.8768, 0.6194, 0.4089], ["Si", 0.9976, 0.2473, 0.3619], ["Si", 0.2474, 0.9973, 0.3621], ["Si", 0.9963, 0.7457, 0.3608], ["Si", 0.2486, 0.4983, 0.3584], ["Si", 0.4981, 0.2474, 0.3606], ["Si", 0.7548, 0.0075, 0.3599], ["Si", 0.4995, 0.7506, 0.3602], ["Si", 0.7491, 0.4986, 0.362], ["Si", 0.125, 0.125, 0.315], ["Si", 0.375, 0.375, 0.315], ["Si", 0.125, 0.625, 0.315], ["Si", 0.375, 0.875, 0.315], ["Si", 0.625, 0.125, 0.315], ["Si", 0.875, 0.375, 0.315], ["Si", 0.625, 0.625, 0.315], ["Si", 0.875, 0.875, 0.315], ["Si", 0.0, 0.0, 0.27], ["Si", 0.25, 0.25, 0.27], ["Si", 0.0, 0.5, 0.27], ["Si", 0.25, 0.75, 0.27], ["Si", 0.5, 0.0, 0.27], ["Si", 0.75, 0.25, 0.27], ["Si", 0.5, 0.5, 0.27], ["Si", 0.75, 0.75, 0.27], ["Si", 0.125, 0.375, 0.225], ["Si", 0.375, 0.125, 0.225], ["Si", 0.125, 0.875, 0.225], ["Si", 0.375, 0.625, 0.225], ["Si", 0.625, 0.375, 0.225], ["Si", 0.875, 0.125, 0.225], ["Si", 0.625, 0.875, 0.225], ["Si", 0.875, 0.625, 0.225], ["Si", 0.0, 0.25, 0.18], ["Si", 0.25, 0.0, 0.18], ["Si", 0.0, 0.75, 0.18], ["Si", 0.25, 0.5, 0.18], ["Si", 0.5, 0.25, 0.18], ["Si", 0.75, 0.0, 0.18], ["Si", 0.5, 0.75, 0.18], ["Si", 0.75, 0.5, 0.18], ["Si", 0.125, 0.125, 0.135], ["Si", 0.375, 0.375, 0.135], ["Si", 0.125, 0.625, 0.135], ["Si", 0.375, 0.875, 0.135], ["Si", 0.625, 0.125, 0.135], ["Si", 0.875, 0.375, 0.135], ["Si", 0.625, 0.625, 0.135], ["Si", 0.875, 0.875, 0.135], ["Si", 0.0004, 0.0033, 0.0904], ["Si", 0.256, 0.2425, 0.0903], ["Si", 0.9992, 0.5036, 0.0898], ["Si", 0.246, 0.7524, 0.0892], ["Si", 0.5009, 0.0037, 0.0884], ["Si", 0.7458, 0.2514, 0.0875], ["Si", 0.5081, 0.4977, 0.0886], ["Si", 0.752, 0.7431, 0.0897], ["Si", 0.1248, 0.3682, 0.0511], ["Si", 0.3797, 0.1299, 0.0397], ["Si", 0.1206, 0.8816, 0.0434], ["Si", 0.38, 0.627, 0.0479], ["Si", 0.6317, 0.3804, 0.0375], ["Si", 0.8709, 0.1205, 0.0452], ["Si", 0.6312, 0.8745, 0.0471], ["Si", 0.8813, 0.6301, 0.0407], ["Si", 0.9902, 0.2609, 0.0033], ["Si", 0.2639, 0.9857, 0.9962], ["Si", 0.9612, 0.8009, 0.9984], ["Si", 0.2665, 0.4789, 0.0087], ["Si", 0.4787, 0.2813, 0.9909], ["Si", 0.7862, 0.9575, 0.001], ["Si", 0.4815, 0.776, 0.0031], ["Si", 0.7941, 0.48, 0.9911], ["Tm", 0.971, 0.9597, 0.7489], ["Tm", 0.4775, 0.8473, 0.8052], ["O", 0.9107, 0.3318, 0.5767], ["O", 0.261, 0.436, 0.5562], ["O", 0.3707, 0.8754, 0.9908], ["O", 0.1615, 0.1433, 0.5826], ["O", 0.8185, 0.5842, 0.7516], ["O", 0.4351, 0.0221, 0.7667], ["O", 0.4719, 0.4155, 0.8089], ["O", 0.0001, 0.4335, 0.4945], ["Tm", 0.9966, 0.4974, 0.7468], ["Tm", 0.0837, 0.1212, 0.9001], ["O", 0.367, 0.6865, 0.7841], ["Tm", 0.5469, 0.3191, 0.8756], ["O", 0.3698, 0.8282, 0.6892], ["O", 0.2141, 0.6992, 0.6139], ["Tm", 0.1305, 0.7554, 0.8178], ["O", 0.5286, 0.9738, 0.6365], ["O", 0.6247, 0.1273, 0.4677], ["O", 0.6557, 0.9252, 0.8148], ["O", 0.8611, 0.6955, 0.5513], ["Tm", 0.8752, 0.4834, 0.8703], ["O", 0.8067, 0.8715, 0.7151], ["O", 0.7744, 0.5337, 0.9415], ["O", 0.0569, 0.8461, 0.6764], ["O", 0.561, 0.4882, 0.7216], ["O", 0.616, 0.7343, 0.7571], ["Tm", 0.7504, 0.6954, 0.7018], ["O", 0.1884, 0.3746, 0.7592], ["O", 0.3647, 0.2506, 0.6988], ["O", 0.2754, 0.7746, 0.497], ["Tm", 0.9442, 0.4206, 0.6418], ["O", 0.0616, 0.1869, 0.9666], ["O", 0.2384, 0.0812, 0.6671], ["O", 0.9678, 0.3332, 0.7049], ["O", 0.5093, 0.5026, 0.8947], ["O", 0.1221, 0.9447, 0.8599], ["Tm", 0.8047, 0.2196, 0.7128], ["O", 0.987, 0.2927, 0.8771], ["O", 0.2523, 0.7235, 0.8805], ["Tm", 0.7244, 0.2543, 0.5782], ["Tm", 0.7383, 0.981, 0.6585], ["O", 0.7452, 0.3158, 0.6485], ["O", 0.2148, 0.1885, 0.853], ["O", 0.7495, 0.3098, 0.5045], ["O", 0.4067, 0.6406, 0.5651], ["Tm", 0.8679, 0.8992, 0.5513], ["O", 0.3722, 0.3632, 0.4653], ["O", 0.0062, 0.011, 0.5025], ["Tm", 0.6286, 0.0925, 0.7787], ["O", 0.8958, 0.3693, 0.9857], ["O", 0.9921, 0.654, 0.8666], ["O", 0.6724, 0.717, 0.4871], ["Tm", 0.6041, 0.4566, 0.6534], ["O", 0.9453, 0.8406, 0.8068], ["O", 0.8847, 0.0511, 0.8782], ["Tm", 0.3854, 0.5768, 0.8474], ["O", 0.3127, 0.5594, 0.7023], ["Tm", 0.1891, 0.743, 0.7137], ["Tm", 0.0747, 0.0104, 0.6385], ["Tm", 0.533, 0.0201, 0.5668], ["O", 0.9404, 0.4057, 0.8063], ["O", 0.7235, 0.9924, 0.955], ["Tm", 0.8402, 0.2197, 0.8309], ["O", 0.5002, 0.5406, 0.4935], ["O", 0.4225, 0.4181, 0.6275], ["O", 0.8397, 0.0959, 0.7713], ["Tm", 0.863, 0.4991, 0.5397], ["O", 0.205, 0.2011, 0.4966], ["O", 0.495, 0.7441, 0.8651], ["Tm", 0.4257, 0.0325, 0.6969], ["Tm", 0.1306, 0.3465, 0.8291], ["O", 0.9157, 0.0809, 0.6726], ["O", 0.5251, 0.7452, 0.9538], ["O", 0.2325, 0.0048, 0.9446], ["O", 0.1743, 0.8809, 0.7658], ["O", 0.1063, 0.6406, 0.7648], ["Tm", 0.2414, 0.0366, 0.8097], ["Tm", 0.7673, 0.7624, 0.8062], ["O", 0.7064, 0.2876, 0.7686], ["Tm", 0.4661, 0.6735, 0.7199], ["Tm", 0.4869, 0.7458, 0.5106], ["Tm", 0.6971, 0.6845, 0.5945], ["O", 0.6619, 0.4799, 0.5769], ["O", 0.1296, 0.6166, 0.4678], ["Tm", 0.4087, 0.7996, 0.6176], ["O", 0.5102, 0.227, 0.5744], ["O", 0.6349, 0.0952, 0.7056], ["Tm", 0.2371, 0.5134, 0.6412], ["O", 0.7619, 0.8086, 0.8818], ["O", 0.0491, 0.8964, 0.5791], ["Tm", 0.2095, 0.6252, 0.5479], ["O", 0.0388, 0.5371, 0.5804], ["O", 0.4843, 0.9514, 0.4947], ["O", 0.525, 0.2425, 0.943], ["O", 0.8169, 0.8305, 0.62], ["Tm", 0.6705, 0.4683, 0.7873], ["O", 0.2126, 0.4879, 0.8648], ["O", 0.3442, 0.9451, 0.574], ["O", 0.0595, 0.5718, 0.674], ["Tm", 0.4628, 0.437, 0.5559], ["Tm", 0.635, 0.6526, 0.9032], ["Tm", 0.3221, 0.2291, 0.6257], ["Tm", 0.9973, 0.7122, 0.6241], ["Tm", 0.6955, 0.9955, 0.8849], ["O", 0.1833, 0.5522, 0.975], ["Tm", 0.9503, 0.856, 0.8834], ["O", 0.5754, 0.8193, 0.5674], ["O", 0.6417, 0.1533, 0.8476], ["O", 0.7253, 0.3685, 0.8563], ["Tm", 0.1892, 0.0045, 0.5367], ["Tm", 0.1324, 0.6091, 0.9126], ["O", 0.7295, 0.5954, 0.8403], ["Tm", 0.362, 0.86, 0.9077], ["O", 0.7409, 0.0547, 0.5773], ["O", 0.3661, 0.3822, 0.9879], ["O", 0.8542, 0.8721, 0.4688], ["O", 0.1518, 0.3349, 0.636], ["Tm", 0.146, 0.2341, 0.7121], ["O", 0.3886, 0.9644, 0.8528], ["O", 0.0099, 0.7734, 0.9482], ["O", 0.102, 0.1173, 0.7628], ["Tm", 0.3808, 0.4035, 0.7433], ["O", 0.5782, 0.6708, 0.6546], ["O", 0.8196, 0.5816, 0.6438], ["Tm", 0.104, 0.3181, 0.5537]]}, "definitions": "The barrier for holes is the channel's valence edge less the insulator's, and that for electrons is the insulator's conduction edge less the channel's. By our own rule, the glass's valence edge passes over one filled level for every 20 anions, which in oxides usually puts it 0.2 to 0.7 eV under the highest, and with nitrogen can put it further. Its conduction edge passes over up to as many empty levels that are spread over fewer than ten atoms.", "run_times": ["r²SCAN and HSE06 on the channel's crystal in our DFT code (8 atoms): 26 s on 16 vCPUs (Intel Xeon).", "melt, quench and vibrations of the glass with PET-MAD, 6 runs (100 atoms): 1,040 to 2,305 s each on 4 vCPUs (AMD EPYC, Intel Xeon).", "r²SCAN relaxation of the glass in our DFT code, 6 runs (100 atoms): 101 to 878 s each on 16 vCPUs (AMD EPYC, Intel Xeon).", "levels of the glass in our DFT code, once with HSE06 and twice with dielectric-dependent PBE0, 6 runs (100 atoms): 205 to 472 s each on 16 vCPUs (AMD EPYC, Intel Xeon).", "melt and quench of the insulator on the channel with PET-MAD, 10 runs (214 atoms): 409 to 1,300 s each on 16 vCPUs (AMD EPYC, Intel Xeon).", "r²SCAN relaxation of the stack in our DFT code, 10 runs (214 atoms): 147 to 475 s each on 16 vCPUs (AMD EPYC, Intel Xeon)."]}